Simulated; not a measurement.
{"material": "amorphous SiO₂/largely crystalline HfO₂ with an oxide layer of 50% Dy and 50% Li", "family": "dipole layers between amorphous silica and largely crystalline hafnia", "design": {"dopant": "Li", "codopant": "Dy", "share": 50}, "added_cations_1e14_per_cm2": {"Dy": 3.63, "Li": 3.63}, "method": "Learned potentials made this structure. NEP89 quenched the two films, and PET-MAD relaxed them, and then, with every mass set to 25 u, melted the middle of the stack at 5000 K, held it at 3200 K for 4.5 ps, cooled it to 1400 K in 9 ps and then to 100 K, and relaxed it. r²SCAN in our DFT code at 500 eV (PAW, Γ point, dipole correction) then relaxed it for up to 12 steps, towards 0.12 eV/Å. Atoms tagged 0 stayed where the potentials put them, and those tagged 2 moved as one body. The undoped stacks' and crystalline oxides' values were calculated beforehand in our DFT code, with the same PAW files. A threshold shift is the vacuum step of a blank, which is the same stack with a layer of HfO₂, less this stack's. The learned potential is poor for open 4f shells, so it melted Y in place of Dy, and only the DFT relaxation tells the two apart. There Dy is trivalent, with its 4f electrons held in the core, so their levels are left out of the gap.", "check_against_measurements": "This method missed its check: for six elements, differences between mean shifts were 0.32 V off, where 0.25 was allowed and predicting no change gives 0.44. That supports a large change's direction, and not its size. The other quantities are unchecked. Measured with Dy alone, in other stacks: about −0.25 V from a 1 nm cap, of which an unknown share reached the interface (Van Elshocht et al., Journal of Vacuum Science and Technology B 27, 209, 2009). No measured shift was compared for Li.", "limits": "There is no silicon channel, gate metal or fixed charge, and the layer was put at the interface by hand. The potentials have no explicit long-range electrostatics. PET-MAD's energies favour large dipoles more than r²SCAN's do, so it probably exaggerates differences between layers. The slab's free faces can set its gap. The melt's height is fixed by an assumed volume for each oxide, which the added thickness mostly repeats.", "note": "This is one small glass. Its step scatters from glass to glass by 0.6 to 1.2 V, depending on the layer, so only the mean of many is a prediction. A state's shares are as our DFT code divides it among the atoms, and another division would give other shares.", "caution": "Some of these results are doubtful; see the notes after them.", "zero_of_the_shifts": "The blank only adds HfO₂ to HfO₂, which should shift nothing, yet its vacuum step lies 0.26 ± 0.05 V from that of the stack with no layer, for an unknown cause. So the zero of these shifts is unsure by about that much, and those from the blank were mostly more negative than the measured ones.", "threshold_shift_of_all_cells_V": {"mean": -0.614, "standard_error": 0.071, "cells": 128, "mean_from_the_stack_with_no_layer": -0.349}, "r2SCAN": {"vacuum_step_hafnia_less_silica_eV": -0.563, "slab_gap_eV": 4.295, "highest_filled_state_shares": {"Si": 0.0, "O": 0.95, "Hf": 0.04, "Dy": 0.0, "Li": 0.0}, "lowest_empty_state_shares": {"Si": 0.04, "O": 0.54, "Hf": 0.37, "Dy": 0.05, "Li": 0.01}, "threshold_shift_V": -0.833, "largest_force_left_eV_per_angstrom": 0.078, "dopants": {"Dy": {"effective_coordination_number": 5.03, "oxygen_bond_angstrom": 2.233, "share_of_its_oxygens_on_Si": 0.5, "share_of_its_oxygens_on_Hf": 0.56}, "Li": {"effective_coordination_number": 3.17, "oxygen_bond_angstrom": 1.95, "share_of_its_oxygens_on_Si": 0.43, "share_of_its_oxygens_on_Hf": 0.71}}, "Si_O_Si_bridges": 42, "oxygens_on_one_Si": 12, "O_O_bonds": 0}, "structure_from_the_learned_potentials": {"cell_angstrom": [10.5, 10.5, 28.0], "elements": "Si O O Si O O O O O O O O O O Si O O O O Si O Si O Si O O O Si O O Si O Si Si O O O O O Si O O Si Si Si Si Si O O O O O O Si Si O O O Si Si Si Si O O O O O O Si Si O O O O Hf O O Hf Hf O O Hf O O O O O Hf Hf O O Hf Hf O O Hf O O O O O Hf O O O Hf Hf Hf O O Hf O O O Hf O O O O O O O O Hf O Hf Hf Hf Hf O O O O O O O O Hf Hf Hf Hf O O O Dy Dy Li O O O O Li Dy O Li O O Li Dy O", "tags": "1001111100110100100000001010110110011001000101000001100100111100111110012212212222211111122211212111212122211212122211221122112121112212122211111111111111111111", "positions_angstrom": [[5.686, 5.71, 9.702], [6.033, 1.217, 6.198], [3.886, 8.082, 8.514], [3.719, 5.453, 11.769], [2.668, 1.365, 12.531], [0.39, 7.748, 12.22], [3.044, 3.956, 11.838], [6.453, 4.434, 10.274], [4.447, 2.524, 7.924], [1.002, 2.716, 5.161], [1.838, 8.685, 17.201], [8.705, 1.025, 12.245], [8.086, 0.843, 7.883], [1.617, 7.802, 9.748], [3.244, 1.565, 8.454], [6.092, 9.52, 7.73], [2.545, 6.563, 12.086], [9.304, 9.105, 7.932], [6.905, 5.936, 5.926], [1.547, 9.244, 5.765], [5.449, 5.414, 8.177], [9.769, 4.477, 8.393], [0.288, 3.91, 7.293], [2.596, 6.413, 5.888], [5.343, 9.459, 10.233], [10.462, 9.365, 5.485], [7.076, 1.839, 10.297], [6.982, 0.121, 6.9], [4.972, 5.606, 12.742], [4.183, 5.807, 10.272], [2.14, 1.703, 5.776], [8.517, 3.87, 11.544], [6.658, 8.527, 10.655], [4.805, 9.402, 8.701], [7.857, 9.764, 5.832], [8.678, 3.398, 8.979], [2.597, 9.211, 11.795], [8.753, 5.523, 7.703], [1.642, 5.239, 5.29], [3.464, 2.381, 11.532], [5.622, 3.816, 6.025], [9.032, 7.354, 5.869], [8.516, 5.862, 6.139], [10.007, 1.087, 11.329], [4.952, 2.414, 6.374], [1.979, 10.422, 12.711], [9.152, 8.893, 6.297], [4.192, 6.049, 5.868], [2.104, 0.169, 5.224], [2.278, 7.878, 5.183], [9.487, 4.816, 5.278], [3.011, 1.968, 10.006], [9.909, 0.498, 9.811], [5.515, 5.344, 6.541], [2.284, 7.912, 8.265], [6.615, 8.636, 12.253], [2.138, 6.531, 7.443], [2.01, 1.713, 7.412], [8.77, 10.264, 8.947], [1.727, 7.873, 11.367], [10.156, 4.066, 11.236], [7.6, 3.303, 10.198], [3.814, 0.082, 8.292], [1.738, 9.137, 7.368], [10.487, 4.879, 9.845], [0.452, 0.098, 12.211], [6.548, 7.061, 10.003], [6.724, 3.818, 14.33], [5.869, 3.632, 15.701], [0.465, 4.179, 5.703], [3.65, 2.209, 5.426], [7.869, 9.454, 10.073], [7.339, 10.041, 22.773], [2.091, 3.03, 22.79], [6.911, 8.599, 18.278], [2.091, 10.035, 22.778], [4.535, 6.527, 22.839], [2.952, 8.563, 18.745], [5.964, 3.03, 21.299], [9.779, 3.034, 22.836], [7.339, 3.038, 22.766], [0.718, 10.036, 21.306], [9.78, 6.537, 22.83], [7.928, 6.232, 14.077], [6.382, 2.338, 16.508], [0.136, 7.958, 15.169], [9.507, 10.452, 15.404], [0.839, 9.757, 15.847], [5.325, 1.128, 18.062], [2.091, 6.537, 22.789], [4.535, 3.025, 22.834], [0.721, 3.037, 21.315], [1.98, 4.887, 18.711], [4.313, 3.605, 15.247], [10.104, 4.785, 21.021], [2.957, 2.476, 16.264], [2.127, 8.283, 20.826], [0.83, 10.045, 19.23], [3.503, 0.033, 18.82], [4.752, 8.393, 17.899], [7.376, 8.285, 20.821], [8.662, 4.416, 13.887], [10.102, 8.286, 21.015], [0.849, 6.422, 19.18], [2.13, 4.788, 20.833], [8.634, 8.286, 22.403], [3.383, 1.278, 22.412], [7.267, 4.506, 18.643], [6.91, 10.454, 17.131], [7.377, 4.793, 20.817], [1.845, 1.213, 18.779], [4.534, 10.028, 22.837], [8.832, 5.339, 17.536], [9.78, 10.036, 22.829], [8.63, 1.285, 22.4], [7.374, 1.286, 20.815], [6.7, 7.604, 16.313], [6.407, 6.463, 18.947], [10.103, 1.288, 21.016], [4.847, 1.278, 21.015], [8.672, 2.963, 18.245], [4.278, 6.8, 15.228], [4.853, 4.782, 21.024], [3.383, 8.277, 22.412], [6.038, 2.936, 19.133], [4.956, 6.59, 17.015], [8.631, 4.785, 22.404], [7.798, 0.993, 15.667], [5.965, 10.031, 21.304], [0.892, 3.041, 19.207], [6.082, 10.153, 19.304], [3.354, 2.741, 18.16], [2.127, 1.29, 20.827], [4.851, 8.279, 21.021], [8.815, 8.36, 17.912], [7.34, 6.536, 22.783], [1.437, 4.153, 16.845], [0.721, 6.536, 21.312], [5.97, 6.532, 21.309], [3.386, 4.778, 22.417], [9.901, 3.78, 16.876], [6.85, 0.46, 14.137], [6.097, 4.811, 16.836], [10.011, 5.195, 15.194], [0.922, 6.454, 13.875], [8.853, 7.048, 16.144], [5.251, 3.743, 13.162], [1.97, 10.058, 14.273], [10.47, 4.788, 12.649], [1.32, 1.222, 16.75], [3.402, 6.219, 18.297], [8.632, 1.553, 19.439], [5.969, 7.187, 13.939], [4.15, 0.989, 16.419], [9.344, 10.151, 13.449], [0.226, 2.551, 11.18], [4.983, 2.231, 11.995], [10.315, 8.241, 18.953], [6.543, 0.654, 12.02], [8.985, 2.854, 15.317]]}, "structure_after_r2SCAN": {"cell_angstrom": [10.5, 10.5, 28.0], "elements": "Si O O Si O O O O O O O O O O Si O O O O Si O Si O Si O O O Si O O Si O Si Si O O O O O Si O O Si Si Si Si Si O O O O O O Si Si O O O Si Si Si Si O O O O O O Si Si O O O O Hf O O Hf Hf O O Hf O O O O O Hf Hf O O Hf Hf O O Hf O O O O O Hf O O O Hf Hf Hf O O Hf O O O Hf O O O O O O O O Hf O Hf Hf Hf Hf O O O O O O O O Hf Hf Hf Hf O O O Dy Dy Li O O O O Li Dy O Li O O Li Dy O", "tags": "1001111100110100100000001010110110011001000101000001100100111100111110012212212222211111122211212111212122211212122211221122112121112212122211111111111111111111", "positions_angstrom": [[5.713, 5.71, 9.694], [6.033, 1.217, 6.198], [3.886, 8.082, 8.514], [3.755, 5.432, 11.742], [2.655, 1.356, 12.529], [0.452, 7.716, 12.242], [3.063, 3.941, 11.82], [6.514, 4.461, 10.269], [4.447, 2.524, 7.924], [1.002, 2.716, 5.161], [1.858, 8.562, 17.034], [8.726, 1.007, 12.173], [8.086, 0.843, 7.883], [1.604, 7.779, 9.733], [3.244, 1.565, 8.454], [6.092, 9.52, 7.73], [2.599, 6.552, 12.054], [9.304, 9.105, 7.932], [6.905, 5.936, 5.926], [1.547, 9.244, 5.765], [5.449, 5.414, 8.177], [9.769, 4.477, 8.393], [0.288, 3.91, 7.293], [2.596, 6.413, 5.888], [5.357, 9.454, 10.226], [10.462, 9.365, 5.485], [7.076, 1.849, 10.253], [6.982, 0.121, 6.9], [5.026, 5.568, 12.684], [4.206, 5.79, 10.244], [2.14, 1.703, 5.776], [8.576, 3.838, 11.504], [6.68, 8.52, 10.629], [4.805, 9.402, 8.701], [7.857, 9.764, 5.832], [8.694, 3.384, 8.951], [2.636, 9.205, 11.704], [8.753, 5.523, 7.703], [1.642, 5.239, 5.29], [3.454, 2.358, 11.515], [5.622, 3.816, 6.025], [9.032, 7.354, 5.869], [8.516, 5.862, 6.139], [10.041, 1.073, 11.282], [4.952, 2.414, 6.374], [1.999, 10.384, 12.646], [9.152, 8.893, 6.297], [4.192, 6.049, 5.868], [2.104, 0.169, 5.224], [2.278, 7.878, 5.183], [9.487, 4.816, 5.278], [2.978, 1.954, 9.997], [9.944, 0.498, 9.761], [5.515, 5.344, 6.541], [2.284, 7.912, 8.265], [6.645, 8.609, 12.22], [2.138, 6.531, 7.443], [2.01, 1.713, 7.412], [8.78, 10.272, 8.936], [1.757, 7.847, 11.352], [10.215, 4.046, 11.199], [7.628, 3.301, 10.179], [3.814, 0.082, 8.292], [1.738, 9.137, 7.368], [10.511, 4.877, 9.817], [0.477, 0.06, 12.139], [6.566, 7.076, 9.941], [6.774, 3.697, 14.172], [5.88, 3.537, 15.517], [0.465, 4.179, 5.703], [3.65, 2.209, 5.426], [7.879, 9.472, 10.065], [7.332, 9.944, 22.551], [2.084, 2.932, 22.569], [6.908, 8.522, 18.091], [2.084, 9.937, 22.556], [4.527, 6.429, 22.618], [2.984, 8.473, 18.563], [5.956, 2.933, 21.077], [9.771, 2.936, 22.615], [7.331, 2.94, 22.545], [0.711, 9.938, 21.085], [9.773, 6.44, 22.608], [7.918, 6.14, 13.981], [6.369, 2.253, 16.345], [0.124, 7.872, 15.071], [9.518, 10.364, 15.252], [0.834, 9.662, 15.728], [5.303, 1.036, 17.857], [2.083, 6.44, 22.567], [4.527, 2.927, 22.612], [0.713, 2.939, 21.094], [2.001, 4.818, 18.503], [4.334, 3.505, 15.021], [10.096, 4.687, 20.799], [2.972, 2.355, 16.026], [2.12, 8.185, 20.605], [0.812, 9.971, 18.999], [3.503, -0.059, 18.616], [4.77, 8.318, 17.698], [7.368, 8.187, 20.6], [8.702, 4.352, 13.784], [10.094, 8.189, 20.793], [0.824, 6.305, 18.952], [2.123, 4.69, 20.612], [8.626, 8.188, 22.182], [3.376, 1.18, 22.19], [7.262, 4.398, 18.444], [6.94, 10.377, 16.958], [7.37, 4.695, 20.596], [1.85, 1.124, 18.567], [4.526, 9.93, 22.615], [8.844, 5.222, 17.394], [9.773, 9.938, 22.608], [8.623, 1.188, 22.179], [7.366, 1.188, 20.593], [6.687, 7.511, 16.13], [6.392, 6.36, 18.747], [10.095, 1.191, 20.795], [4.84, 1.181, 20.794], [8.656, 2.824, 18.036], [4.225, 6.711, 15.101], [4.845, 4.684, 20.802], [3.375, 8.179, 22.191], [6.018, 2.846, 18.925], [4.947, 6.496, 16.867], [8.623, 4.687, 22.182], [7.84, 0.942, 15.542], [5.957, 9.933, 21.082], [0.88, 2.966, 18.954], [6.067, 10.065, 19.095], [3.385, 2.601, 17.924], [2.12, 1.192, 20.605], [4.843, 8.181, 20.8], [8.815, 8.277, 17.737], [7.333, 6.439, 22.561], [1.512, 4.09, 16.63], [0.714, 6.438, 21.09], [5.962, 6.434, 21.088], [3.378, 4.681, 22.195], [9.955, 3.68, 16.757], [6.869, 0.401, 14.036], [6.094, 4.727, 16.634], [10.046, 5.129, 15.094], [1.025, 6.377, 13.879], [8.856, 6.936, 16.005], [5.249, 3.699, 13.08], [2.006, 9.95, 14.184], [10.547, 4.764, 12.596], [1.319, 1.147, 16.546], [3.418, 6.168, 18.169], [8.613, 1.398, 19.212], [5.994, 7.173, 13.888], [4.16, 0.875, 16.179], [9.351, 10.048, 13.33], [0.274, 2.529, 11.138], [4.978, 2.183, 11.927], [10.333, 8.141, 18.742], [6.551, 0.624, 11.953], [9.043, 2.78, 15.188]]}, "notes_on_the_results": {"known_limit": "Where our DFT code holds a lanthanide's 4f shell in the core, it uses pslibrary's PAW files with an added f projector. That projector was set by agreement with VASP, so a repeat in VASP isn't wholly independent. "}, "run_times": ["melt and quench of 2 cells with the learned potential PET-MAD, 64 runs (160 atoms): 2,082 to 7,195 s each on 4 vCPUs (AMD EPYC, Intel Xeon).", "r²SCAN relaxation in our DFT code, 128 runs (160 atoms): 103 to 866 s each on 16 vCPUs (AMD EPYC, Intel Xeon).", "HSE06 single point in our DFT code, 4 runs (160 atoms): 633 to 886 s each on 16 vCPUs (AMD EPYC, Intel Xeon)."]}